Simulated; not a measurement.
{"formula": "Nb3Cr3C", "space_group": "Fd-3m", "property": "Seebeck coefficient against doping and temperature", "of": {"carriers": "holes"}, "method": {"name": "Boltzmann equation at a constant relaxation time, on r²SCAN's bands with spin–orbit coupling", "program": "The DFT code and BoltzTraP2 26.3.1", "known_error": "In our tests on six undoped semimetals at 300 K, it had the wrong sign in four, and missed the measured coefficients by 9 to 177 μV/K. In later tests with the DFT code on ScAs and WSi₂, whose bands overlap by over 1 eV, it had the right signs, and missed their small coefficients by up to 7 μV/K. Our only test on a doped crystal whose bands overlap by over 0.1 eV in r²SCAN was Cu₃SbSe₄, which is really a semiconductor, and there it missed measured coefficients by up to 340 μV/K."}, "notes": ["BoltzTraP2 interpolated the bands from 185 k-points that symmetry leaves distinct, and misses further points near the edges by about 2 meV.", "Each mass is that of one parabolic band with as many holes and the same conductivity or Seebeck coefficient. Those are of the holes alone, and count the undoped crystal's own among them.", "While one sign of carrier conducts, the coefficient depends on how the relaxation time changes with energy, and not on its length. The second set of values has scattering in proportion to the density of states, which in doped crystals missed measurements by more, nearly always falling short, and sometimes had the wrong sign. Among undoped semimetals it had the measured sign in CoSi, NbP, NbAs, TaAs and ScAs, but on r²SCAN's bands not in Fe₂VAl.", "Doping only moves the Fermi level in the static crystal's bands, which is crude at 10²¹ per cm³. Phonon drag and polarons are left out, and whether the crystal can be so doped or so heated isn't calculated.", "The remaining notes are on the crystal's structure and ground state.", "r²SCAN puts the magnetic metals Cr, Fe and Co too low in energy beside many of their compounds, so one that has been made can seem unstable, most of all where that element is among its competing phases."], "caution": "Some of these results are doubtful; see the notes after them.", "structure": {"origin_choice": 2, "cell": {"a": 11.498}, "sites": [["Nb", "48f", 0.4326, 0.125, 0.125], ["Cr", "16c", 0, 0, 0], ["Cr", "32e", 0.2034, 0.2034, 0.2034], ["C", "16d", 0.5, 0.5, 0.5]], "relaxed_in": "r²SCAN", "starting_structure": "a calculated one from the Materials Project"}, "values": {"net_doping_per_cm3": [1e+18, 1e+19, 1e+20, 1e+21], "seebeck_coefficient_microvolt_per_K": {"300 K": [-8, -8, -2, 20], "600 K": [-16, -16, -14, 8], "900 K": [-17, -17, -16, -4]}, "seebeck_coefficient_with_scattering_by_density_of_states_microvolt_per_K": {"300 K": [-14, -15, -19, -34], "600 K": [-10, -10, -13, -35], "900 K": [-9, -9, -11, -25]}, "conductivity_over_relaxation_time_1e18_per_ohm_m_s": {"300 K": [23, 23, 23, 27], "600 K": [28, 28, 28, 28], "900 K": [32, 32, 31, 31]}, "undoped_seebeck_coefficient_microvolt_per_K": {"300 K": -9, "600 K": -17, "900 K": -17}, "undoped_seebeck_coefficient_with_scattering_by_density_of_states_microvolt_per_K": {"300 K": -14, "600 K": -10, "900 K": -9}, "undoped_conductivity_over_relaxation_time_1e18_per_ohm_m_s": {"300 K": 23, "600 K": 28, "900 K": 32}, "undoped_carriers_of_each_sign_per_cm3": {"300 K": 2.6e+20, "600 K": 6.3e+20, "900 K": 1.3e+21}, "fermi_level_below_the_valence_band_top_eV": {"300 K": [0.09, 0.09, 0.1, 0.16], "600 K": [0.09, 0.09, 0.1, 0.15], "900 K": [0.1, 0.1, 0.11, 0.14]}, "conductivity_mass_in_electron_masses": {"300 K": [0.76, 0.76, 0.83, 1.5], "600 K": [1.5, 1.5, 1.6, 2.0], "900 K": [2.6, 2.6, 2.7, 3.0]}, "seebeck_mass_in_electron_masses": {"300 K": [1.4, 1.4, 1.5, 1.7], "600 K": [1.8, 1.8, 1.8, 1.9], "900 K": [2.0, 2.0, 2.0, 2.1]}, "highest_power_factor_over_relaxation_time_1e10_W_per_m_K2_s": {"300 K": 1.1, "600 K": 0.2}, "doping_at_that_power_factor_per_cm3": {"300 K": 1e+21, "600 K": 1e+21}, "seebeck_coefficient_at_that_power_factor_microvolt_per_K": {"300 K": 20, "600 K": 8}, "overlap_of_these_bands_eV": 0.4}, "ground_state": {"method": "r²SCAN", "program": "dft", "energy_above_hull_meV_per_atom": 139, "magnetic_order": "none"}, "notes_on_the_results": {"notes": ["The undoped crystal's own electrons and holes change the coefficient by 10 μV/K or more up to 10²¹ per cm³ at 300 K, up to 10²¹ at 600 K and up to 10²¹ at 900 K, and the second set's often at heavier doping and lower temperature too. Those values, of which some even have their sign reversed, hang on the overlap, and on giving electrons and holes the same relaxation time. r²SCAN can close a real gap. HSE06 gives these bands no gap.", "The bands have an overlap of 0.40 eV, against an overlap of 0.45 eV without spin–orbit coupling. A narrow gap or an overlap can change much with the method, and these results with it.", "Within 0.3 eV of their top, the valence bands have maxima at a point near k = (0.36, 0, 0) (6 valleys), at L (4 valleys, 0.13 eV lower) and at a point near k = (0.35, 0.35, 0.35) (8 valleys, 0.26 eV lower). Here k is in the reciprocal axes of the conventional cell. Valleys with a barrier of under 15 meV between them count as one.", "If the real crystal has a gap, even HSE06 may leave it too narrow or closed, since the structure was relaxed without one, which can move the bonds that set it.", "The undoped values hang on the overlap, and the coefficient above all on the assumption that electrons and holes have the same relaxation time.", "The highest power factor is sought among the dopings of 10¹⁷ to 10²¹ per cm³ that give the coefficient the carriers' own sign, and leave the Fermi level within 0.5 eV of the overlap. At 300 and 600 K it is still rising at one of those limits. At 900 K there is no such doping. At 300 and 600 K its coefficient is under 100 μV/K in size, so the carriers' own conduction of heat would leave a poor thermoelectric."]}, "run_times": {"this_property": ["r²SCAN+SOC single point with band energies, 5 runs (28 atoms, 5×5×5 k-mesh): from 37 s (bands at 10 k-points) to 1.7 min (bands at 65 k-points) on 16 vCPUs (AMD EPYC), summing to 5.8 min.", "BoltzTraP2, band interpolation and Boltzmann transport (28 atoms, 38 bands, 185 irreducible k-points): 12 s on 4 vCPUs (Intel Xeon).", "BoltzTraP2, band interpolation and search for valleys (28 atoms, 38 bands, 185 irreducible k-points): 9 s on 4 vCPUs (Intel Xeon).", "Together these used 94 vCPU-minutes."]}}